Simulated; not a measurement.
{"series": "H as an interstitial at the grain boundaries of CuAl2 (θ phase)", "what_changes": "the boundary", "about": "These values are gathered from the members' own records, and the series may have further members that aren't given here. A pair of members is compared in the methods that have both. The methods disagree on it if two put it in opposite orders, each by more than any stated margin, and it's otherwise too close to tell if one is within that margin. Signs are counted likewise. A percentage is null where the mean size is within the margin. Agreement between methods doesn't show that they're right.", "quantities": [{"quantity": "segregation energy, in eV: the guest's lowest form at the boundary less its lowest in the bulk, so negative where it's bound", "methods_and_checks": ["r²SCAN relaxations, from a learned potential's search, with the other methods as single points on those structures, scaled to their own lattices. They're at 0 K, with one guest in a small periodic cell. A guest is kept to its named sort of site, in the bulk too, though it may prefer another. In our tests on 6 cases in conducting compounds, twice the area moved the lowest segregation energy by 0.03 eV on average (3% of the mean size, and at most 0.05 eV), and the change in the work of separation by 0.02 eV on average (2% of the mean size, and at most 0.03 eV). Harder searches on other potentials found a form over 0.05 eV lower, in the bulk or at the boundary, in 1 of 20 random cases, and on the faces in 1 of 20. The wider cells were of NiAl, RuAl and TiN, the searches were in those, ZrN and TaN, and neither had a silicide or an antisite. An added guest in a conducting compound has many forms. Too few measurements could be compared to pass or fail our segregation energies in conducting compounds. Against the only one, a loosely measured free energy in NiAl, r²SCAN bound the guest too strongly, by 438% of the measured size."], "members": [{"member": "(101)[010] symmetric tilt boundary", "r²SCAN": -0.14, "PBEsol": -0.09, "RPBE": -0.07}, {"member": "(112)[1-10] symmetric tilt boundary", "r²SCAN": -0.12, "PBEsol": -0.1, "RPBE": -0.05}, {"member": "Σ5 (310)[001] symmetric tilt boundary", "r²SCAN": 0.03, "PBEsol": 0.0, "RPBE": 0.04}, {"member": "(211) twin boundary", "r²SCAN": -0.12, "PBEsol": -0.11, "RPBE": -0.05}, {"member": "metastable form of the Σ5 (310)[001] symmetric tilt boundary", "note": "Some forms at the boundary were set aside, since their host stayed below the clean cell's energy without the guest. So that cell isn't its own lowest form.", "r²SCAN": -0.27, "PBEsol": -0.2, "RPBE": -0.17}], "agreement": {"margin": 0.05, "all methods": {"on_each_member's_sign": {"agree": 2, "disagree": 0, "too_close_to_tell": 3}, "on_each_pair's_order": {"agree": 7, "disagree": 0, "too_close_to_tell": 3}}, "PBEsol against r²SCAN": {"on_each_member's_sign": {"agree": 4, "disagree": 0, "too_close_to_tell": 1}, "on_each_pair's_order": {"agree": 7, "disagree": 0, "too_close_to_tell": 3}, "mean_difference": 0.024, "mean_absolute_difference_as_percent_of_the_mean_size": 26.5, "mean_absolute_difference_in_changes_between_members_as_percent_of_their_mean_size": 38.7}, "RPBE against r²SCAN": {"on_each_member's_sign": {"agree": 2, "disagree": 0, "too_close_to_tell": 3}, "on_each_pair's_order": {"agree": 7, "disagree": 0, "too_close_to_tell": 3}, "mean_difference": 0.064, "mean_absolute_difference_as_percent_of_the_mean_size": 47.1, "mean_absolute_difference_in_changes_between_members_as_percent_of_their_mean_size": 29.0}}}, {"quantity": "change in the ideal work of separation, in eV for each guest, when the boundary is parted into two free faces, with the guest in its lowest form on or just under either face", "methods_and_checks": ["r²SCAN relaxations, from a learned potential's search, with the other methods as single points on those structures, scaled to their own lattices. They're at 0 K, with one guest in a small periodic cell. A guest is kept to its named sort of site, in the bulk too, though it may prefer another. In our tests on 6 cases in conducting compounds, twice the area moved the lowest segregation energy by 0.03 eV on average (3% of the mean size, and at most 0.05 eV), and the change in the work of separation by 0.02 eV on average (2% of the mean size, and at most 0.03 eV). Harder searches on other potentials found a form over 0.05 eV lower, in the bulk or at the boundary, in 1 of 20 random cases, and on the faces in 1 of 20. The wider cells were of NiAl, RuAl and TiN, the searches were in those, ZrN and TaN, and neither had a silicide or an antisite. An added guest in a conducting compound has many forms. Too few measurements could be compared to pass or fail our changes to cohesion in conducting compounds. r²SCAN had the right sign for 0 of 2 guests that mechanical tests find to strengthen NiAl's boundaries, or for 2 of 2 with the guest left where the cut finds it. No other compound was checked."], "members": [{"member": "(101)[010] symmetric tilt boundary", "r²SCAN": -0.65, "PBEsol": -0.62, "RPBE": -0.59}, {"member": "(112)[1-10] symmetric tilt boundary", "note": "Relaxed again without the guest, the host of the lowest form on the faces ends in another form, 0.10 eV below the clean parted cell in r²SCAN. The guest's energies there count from that host. If it takes that form only once the guest has gone, they're too high by as much. So its faces are metastable, and the value of a guest that disturbs them is unsure by up to about 0.7 eV.", "r²SCAN": -0.83, "PBEsol": -0.7, "RPBE": -0.8}, {"member": "Σ5 (310)[001] symmetric tilt boundary", "r²SCAN": -0.78, "PBEsol": -0.73, "RPBE": -0.65}, {"member": "(211) twin boundary", "r²SCAN": -0.53, "PBEsol": -0.52, "RPBE": -0.5}, {"member": "metastable form of the Σ5 (310)[001] symmetric tilt boundary", "note": "Some forms at the boundary were set aside, since their host stayed below the clean cell's energy without the guest. So that cell isn't its own lowest form.", "r²SCAN": -0.48, "PBEsol": -0.53, "RPBE": -0.45}], "agreement": {"margin": 0.05, "all methods": {"on_each_member's_sign": {"agree": 5, "disagree": 0}, "on_each_pair's_order": {"agree": 8, "disagree": 0, "too_close_to_tell": 2}}, "PBEsol against r²SCAN": {"on_each_member's_sign": {"agree": 5, "disagree": 0}, "on_each_pair's_order": {"agree": 8, "disagree": 0, "too_close_to_tell": 2}, "mean_difference": 0.034, "mean_absolute_difference_as_percent_of_the_mean_size": 8.3, "mean_absolute_difference_in_changes_between_members_as_percent_of_their_mean_size": 42.1}, "RPBE against r²SCAN": {"on_each_member's_sign": {"agree": 5, "disagree": 0}, "on_each_pair's_order": {"agree": 8, "disagree": 0, "too_close_to_tell": 2}, "mean_difference": 0.056, "mean_absolute_difference_as_percent_of_the_mean_size": 8.6, "mean_absolute_difference_in_changes_between_members_as_percent_of_their_mean_size": 24.2}}}]}